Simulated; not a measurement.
{"formula": "NaTeO2Br", "space_group": "P2_1/m", "property": "band gap", "method": {"name": "HSE06, without phonons or spin–orbit coupling, but for the values that name the coupling", "program": "dft", "known_error": "In our tests on 150 semiconductors to which it gave 1 to 4 eV, HSE06 missed the measured gap by 0.3 eV on average, and was up to about 1 eV too narrow in ionic ones."}, "notes": ["HSE06's band edges were sought on its k-mesh, at points where the ground state's bands lie at or near their edges, and where its own levels pointed to a narrower gap. So a place that symmetry doesn't fix is usually taken from those bands, and is only rough.", "The change that spin–orbit coupling makes to the gap is from HSE06 made self-consistent with it.", "In our tests on 16 gaps under 4 eV, HSE06 with the coupling was 0.2 eV narrower than measured on average, and it can be 1 eV narrower in an ionic crystal.", "Coordinates of k are in the reciprocal axes of the conventional cell."], "values": {"band_gap_eV": 3.31, "gap_type": "indirect", "valence_top_at": "zone-boundary point k = (0.5, 0, −0.5)", "conduction_bottom_at": "near k = (0.22, 0.36, −0.5)", "least_direct_gap_eV": 3.82, "least_direct_gap_at": "near k = (0.12, 0.33, −0.37)", "band_gap_with_spin_orbit_eV": 3.22, "least_direct_gap_with_spin_orbit_eV": 3.71}, "structure": {"cell": {"a": 6.796, "b": 4.059, "c": 7.431, "beta": 101.91}, "sites": [["Na", "2e", 0.181, 0.25, 0.4209], ["Te", "2e", 0.1592, 0.25, 0.9105], ["Br", "2e", 0.5279, 0.25, 0.7353], ["O", "2e", 0.0133, 0.25, 0.6757], ["O", "2e", 0.9414, 0.25, 0.0677]], "relaxed_in": "r²SCAN", "starting_structure": "a calculated one from the Alexandria database"}, "ground_state": {"method": "r²SCAN", "program": "dft", "energy_above_hull_meV_per_atom": 74, "band_gap_eV": 2.72, "band_gap_with_spin_orbit_eV": 2.63, "magnetic_order": "none"}, "run_times": {"this_property": ["HSE06 single point with band energies, 2 runs (10 atoms): 12 s (24 k-points, bands at 3 k-points) and 14 s (50 k-points, bands at 8 k-points) on 16 vCPUs (Intel Xeon).", "HSE06+SOC single point with band energies (10 atoms, 24 k-points, bands at 3 k-points): 35 s on 16 vCPUs (AMD EPYC).", "Together these used 16 vCPU-minutes."]}}